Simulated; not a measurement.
{"formula": "Ni2Cu3Zn3", "space_group": "Pmmm", "property": "Bader charges", "method": {"name": "r²SCAN, with Bader's analysis of the density", "program": "our DFT code", "known_error": "In our tests on over 100 crystals, our DFT code's and VASP's mean charges of an element differed by 0.01 e in the median, and by about 0.3 e at most, in perchlorates, where our DFT code's match a calculation with all the electrons."}, "notes": ["Sites are numbered by element in the order of the structure's list, and are given only where an element's atoms differ by 0.05 e or more.", "A Bader charge is not an oxidation state: in a salt it's usually smaller, and in an alloy it also counts how the atoms share the space.", "Our own script averages the atoms' charges, and gives any maximum of the density on a bond between two like atoms of a non-metal or metalloid to those atoms.", "Electrons between the atoms, as in an electride, count as an atom's unless the density has a maximum there."], "structure": {"cell": {"a": 3.636, "b": 3.69, "c": 7.003}, "sites": [["Ni", "2q", 0, 0, 0.2507], ["Cu", "1e", 0, 0.5, 0], ["Cu", "2t", 0.5, 0.5, 0.2469], ["Zn", "1b", 0.5, 0, 0], ["Zn", "1d", 0.5, 0, 0.5], ["Zn", "1g", 0, 0.5, 0.5]], "relaxed_in": "r²SCAN", "starting_structure": "a calculated one from the Alexandria database"}, "values": {"mean_charges_e": {"Ni": -0.19, "Cu": -0.08, "Zn": 0.21}, "charges_of_unlike_sites_e": {"Zn1": 0.26, "Zn2": 0.19, "Zn3": 0.18}, "mean_basin_volumes_Å3": {"Ni": 12.1, "Cu": 11.8, "Zn": 11.5}}, "ground_state": {"method": "r²SCAN", "program": "our DFT code", "energy_above_hull_meV_per_atom": 23, "magnetic_order": "none"}, "run_times": {"this_property": ["Our DFT code, r²SCAN single point with Bader charges (8 atoms, 900 k-points): 38 s on 4 vCPUs (AMD EPYC)."]}}